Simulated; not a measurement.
{"formula": "Ag2BeGeSe4", "space_group": "I-4", "property": "Pockels effect", "method": {"name": "r²SCAN perturbation theory for χ⁽²⁾, the Raman tensors, the Born charges and the vibrations at Γ, in a clamped cell at 0 K and at low optical frequency", "program": "The DFT code, with our own scripts for combining those by Veithen, Gonze and Ghosez's formula", "known_error": "In our tests on three crystals whose gaps in r²SCAN are under 1.5 eV, CdSe's r was 0.9 times the measured one, GaAs's 1.4 times, and CuCl's had the wrong sign."}, "notes": ["r is in Voigt's notation, with x, y and z along a, b and c. Symmetry gives the entries that aren't listed, and all change sign in the inverted crystal.", "Each largest value is over all polarisations of the light and directions of the field. The field's sense, which isn't given, is the one that makes r positive, and its parts' signs follow that.", "A field E changes the refractive index n by −n³rE/2.", "The remaining notes are on the crystal's structure and ground state.", "r²SCAN puts Cu's and Ag's filled d levels too high, so such a compound's gap is typically 0.6 to 1.1 eV too narrow, and can close."], "structure": {"cell": {"a": 5.937, "c": 10.444}, "sites": [["Ag", "2a", 0, 0, 0], ["Ag", "2c", 0, 0.5, 0.25], ["Be", "2b", 0, 0, 0.5], ["Ge", "2d", 0, 0.5, 0.75], ["Se", "8g", 0.2022, 0.2414, 0.6183]], "relaxed_in": "r²SCAN", "starting_structure": "a calculated one from the Alexandria database"}, "values": {"largest_r_pm_per_V": 6.73, "largest_n3r_pm_per_V": 153, "largest_n3r_over_the_permittivity_along_the_field_pm_per_V": 14.4, "of_the_largest_r": {"light_polarised": "at θ = 53° from z and φ = 29° from x", "field": "at θ = 59° from z and φ = 37° from x", "electrons_part_pm_per_V": 5.71, "ions_part_pm_per_V": 1.02, "clamped_permittivity_along_the_field": 10.7, "vibrations_that_give_most": [{"frequency_cm-1": 149, "part_pm_per_V": 0.91, "kinetic_energy": "69% on Se and 19% on Ag"}, {"frequency_cm-1": 152, "part_pm_per_V": 0.38, "kinetic_energy": "76% on Se and 13% on Ag"}, {"frequency_cm-1": 261, "part_pm_per_V": -0.34, "kinetic_energy": "57% on Ge and 43% on Se"}]}, "r_pm_per_V": {"r41": -5.5, "r63": -4.65, "r13": -2.85, "r51": -2.39}, "electrons_parts_pm_per_V": {"r41": -4.13, "r63": -4.03, "r13": -2.89, "r51": -2.96}, "ions_parts_pm_per_V": {"r41": -1.37, "r63": -0.62, "r13": 0.04, "r51": 0.58}, "refractive_indices_for_light_polarised": {"across c": 2.846, "along c": 2.812}}, "ground_state": {"method": "r²SCAN", "program": "dft", "energy_above_hull_meV_per_atom": 8, "magnetic_order": "none"}, "notes_on_the_results": {"notes": ["The electrons' response keeps r²SCAN's own gap, which is about 1.1 eV on its k-mesh, though a mesh can miss the band edges. The cell is clamped, as above its acoustic resonances, so the part that a piezoelectric strain adds is left out.", "The product n³r is largest for about the same light and field as r.", "The ratio of n³r to the clamped permittivity along the field is largest for about the same light and field as r."]}, "run_times": {"this_property": ["r²SCAN DFPT Raman tensors and χ⁽²⁾ with their ground state (8 atoms, 4×4×4 k-mesh, 9×9×9 k-mesh for the density and further k-points of its own for the field's response): 6.1 min on 16 vCPUs (AMD EPYC).", "r²SCAN DFPT Γ-point phonons, permittivity and Born charges with their ground state (8 atoms, 128 k-points, 432-point k-mesh for the density and further k-points of its own for the field's response): 1.7 min on 16 vCPUs (Intel Xeon).", "Together these used 2.1 vCPU-hours."]}}